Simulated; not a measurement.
{"formula": "In2S3", "space_group": "Cc", "property": "piezoelectric response", "method": {"name": "r²SCAN+rVV10, from the Berry phases and stresses of strained cells, the Born charges and the vibrations at Γ, at 0 K, with the response to a field in r²SCAN", "program": "dft", "known_error": "In our tests of r²SCAN on three crystals like wurtzite, d₃₃ was 2 to 20% from the measured one, and a soft crystal's coefficients, or those whose electrons' and atoms' parts largely cancel, can be much further off."}, "notes": ["The coefficients are the independent ones of one domain, in Voigt's notation, with x along a and y in the plane of a and b. e is for a held strain, and d for a free crystal. Both change sign in the inverted crystal.", "The remaining notes are on the crystal's structure and ground state.", "The gap in r²SCAN+rVV10 is typically 20 to 30% too narrow, by our tests."], "values": {"largest_longitudinal_e_C_per_m2": 0.33, "largest_longitudinal_d_pC_per_N": 8.4, "largest_shear_d_pC_per_N": 17.5, "size_of_hydrostatic_d_pC_per_N": 1.4, "largest_longitudinal_g_mV_m_per_N": 105, "largest_thickness_coupling_k2_percent": 2.6, "largest_shear_thickness_coupling_k2_percent": 5.3, "largest_clamped_film_e31f_C_per_m2": 0.35, "largest_harvesting_figure_GPa": 1.2, "e_C_per_m2": {"e11": -0.26, "e12": 0.28, "e13": 0.02, "e15": -0.21, "e24": -0.1, "e26": 0.24, "e31": -0.04, "e32": -0.1, "e33": 0.28, "e35": 0.04}, "d_pC_per_N": {"d11": -7.3, "d12": 7.6, "d13": 0.7, "d15": -6.8, "d24": 3.0, "d26": 17.2, "d31": -2.2, "d32": -1.6, "d33": 4.8, "d35": 3.3}, "elastic_constants_GPa": {"C11": 51.3, "C12": 19.9, "C13": 16.6, "C22": 47.8, "C23": 10.5, "C33": 71.1, "C44": 13.4, "C55": 15.0, "C66": 15.3, "C15": 6.6, "C25": -7.4, "C35": -1.8, "C46": -7.9}}, "structure": {"cell": {"a": 6.851, "b": 11.776, "c": 6.816, "beta": 109.52}, "sites": [["In", "4a", 0, 0.083, 0], ["In", "4a", 0.0281, 0.2594, 0.5038], ["S", "4a", 0.1298, 0.4236, 0.354], ["S", "4a", 0.1426, 0.2602, 0.8926], ["S", "4a", 0.167, 0.0824, 0.3885]], "relaxed_in": "r²SCAN+rVV10", "starting_structure": "a calculated one from the Alexandria database"}, "ground_state": {"method": "r²SCAN+rVV10", "program": "dft", "energy_above_hull_meV_per_atom": 67, "magnetic_order": "none"}, "notes_on_the_results": {"notes": ["The longitudinal e is largest in size along (x, y, z) = (0.96, 0.00, 0.30), at −0.33 C/m². Of that, +0.48 comes from the electrons with the atoms held, and −0.81 from the atoms' shifts, to which the vibration at 282 cm⁻¹ (84% S and 16% In, by kinetic energy) gives −0.53.", "A plate's most nearly longitudinal thickness vibration has a coupling k² of up to 2.6%, with the plate's normal along (x, y, z) = (0.97, 0.00, 0.24). Along it, the static permittivity with the cell held is 8.5, and the stiffness against stretching is 57 GPa. A shear thickness vibration's k² is up to 5.3%, with the normal along (x, y, z) = (0.88, 0.48, 0.00). Its motion is along (x, y, z) = (0.33, −0.64, 0.69), with an e of 0.31 C/m² in size and a stiffness at zero field of 22.0 GPa. The static permittivity along that normal is 9.0.", "In a film that its substrate holds in the plane, the transverse coefficient e₃₁,f, which is the charge on its faces for a stretch in the plane, is up to 0.35 C/m² in size, with the film's normal along (x, y, z) = (−0.75, 0.00, 0.66). With that normal, e₃₁,f is +0.35 C/m² for a stretch along (x, y, z) = (0.66, 0.00, 0.75), against −0.27 for one across that. Of the +0.35, −0.52 comes from the electrons with the atoms held, and +0.87 from the atoms' shifts. The harvesting figure e₃₁,f²/ε is up to 1.2 GPa, with the normal along (x, y, z) = (−0.77, 0.00, 0.63), where the film's relative permittivity is 11.2.", "In size, the largest longitudinal d is 8.4 pC/N, along (x, y, z) = (0.51, 0.86, −0.06). The largest voltage coefficient g of a plate with electrodes on its faces, which is d over the free crystal's permittivity, both along its normal, is 105 mV m/N, along (x, y, z) = (0.97, 0.00, 0.25). The largest shear coefficient of any cut is 17.5 pC/N in size, with the field along b, and the shear in a plane that contains the field. The hydrostatic coefficient, which is the polarisation that an equal pressure on all sides gives, is 1.4 pC/N in size.", "The remaining notes are on the crystal's structure and ground state.", "The crystal lies 67 meV per atom above another structure of this formula, a measured one (COD 4000813) in space group I4_1/amd."]}, "run_times": {"this_property": ["r²SCAN+rVV10 finite-difference Γ-point phonons with their ground state (10 atoms, 63 k-points): 99 s on 16 vCPUs (Intel Xeon).", "r²SCAN DFPT permittivity and Born charges with their ground state (10 atoms, 63 k-points, further k-points of its own for the field's response): 33 s on 16 vCPUs (AMD EPYC).", "r²SCAN+rVV10 single point with Berry-phase polarisation, 5 runs (10 atoms, 5×5×5 k-mesh): 32 to 36 s each on 4 vCPUs (Intel Xeon), summing to 2.9 min.", "r²SCAN+rVV10 single point with Berry-phase polarisation, 4 runs (10 atoms, 5×5×5 k-mesh): 13 to 21 s each on 16 vCPUs (Intel Xeon), summing to 68 s.", "Together these used 65 vCPU-minutes."]}}